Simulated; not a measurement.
{"formula": "Cs4Rb3NaCl8", "space_group": "R-3m", "property": "effective masses", "method": {"name": "r²SCAN+rVV10 without spin–orbit coupling or phonons, as the bare bands' conductivity masses, averaged over each edge's carriers at 300 K", "program": "The DFT code and BoltzTraP2 26.3.1", "known_error": "We have no test on bands as narrow as its holes', whose masses depend strongly on the functional, and whose real carriers often hop as small polarons, while in our tests the electrons' masses of 12 semiconductors were 8% off HSE06's."}, "notes": ["A carrier's mass is the harmonic mean over directions.", "The distance to the next band is the least at one k-point, among the states within 0.1 eV of the edge.", "The calculated cell is nearly 4 copies of a smaller one. That folds the bands, so the next band can be the same one, brought from another wavevector.", "The remaining notes are on the crystal's structure and ground state.", "The gap of a halide in r²SCAN+rVV10 is typically 25 to 35% too narrow, by our tests."], "values": {"electron_mass_mₑ": 0.44, "electron_masses_by_direction_mₑ": {"in the ab plane": 0.43, "along c": 0.46}, "electron_density_of_states_mass_mₑ": 0.43, "effective_density_of_conduction_states_at_300_K_per_cm3": 7.1e+18, "distance_to_the_next_conduction_band_eV": 0.47, "hole_mass_mₑ": 5.6, "hole_masses_by_direction_mₑ": {"in the ab plane": 5.5, "along c": 5.6}, "hole_density_of_states_mass_mₑ": 13, "effective_density_of_valence_states_at_300_K_per_cm3": 1.1e+21, "distance_to_the_next_valence_band_eV": 0.0}, "structure": {"cell": {"a": 9.315, "c": 23.244}, "sites": [["Cs", "3a", 0, 0, 0], ["Cs", "9e", 0.5, 0, 0], ["Rb", "9d", 0.5, 0, 0.5], ["Na", "3b", 0, 0, 0.5], ["Cl", "6c", 0, 0, 0.2442], ["Cl", "18h", 0.1576, 0.8424, 0.5736]], "relaxed_in": "r²SCAN+rVV10", "starting_structure": "a calculated one from the Alexandria database"}, "ground_state": {"method": "r²SCAN+rVV10", "program": "dft", "energy_above_hull_meV_per_atom": 53, "magnetic_order": "none"}, "run_times": {"this_property": ["r²SCAN+rVV10 single point with band energies, 5 runs (16 atoms, 16 k-points): from 9 s (bands at 16 k-points) to 82 s (bands at 320 k-points) on 16 vCPUs (Intel Xeon), summing to 2.8 min.", "r²SCAN+rVV10 single point with band energies (16 atoms, 16 k-points, bands at 3 k-points): 13 s on 4 vCPUs (Intel Xeon).", "BoltzTraP2, band interpolation and Boltzmann transport (16 atoms, 21 bands, 340 irreducible k-points): 9 s on 4 vCPUs (Intel Xeon).", "Together these used 47 vCPU-minutes."]}}